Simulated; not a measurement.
{"material": "amorphous SiO₂/largely crystalline HfO₂ with an oxide layer of 50% Dy and 50% Ge", "family": "dipole layers between amorphous silica and largely crystalline hafnia", "design": {"dopant": "Ge", "codopant": "Dy", "share": 50}, "added_cations_1e14_per_cm2": {"Dy": 3.63, "Ge": 3.63}, "method": "Learned potentials made this structure. NEP89 quenched the two films, and PET-MAD relaxed them, and then, with every mass set to 25 u, melted the middle of the stack at 5000 K, held it at 3200 K for 4.5 ps, cooled it to 1400 K in 9 ps and then to 100 K, and relaxed it. r²SCAN in our DFT code at 500 eV (PAW, Γ point, dipole correction) then relaxed it for up to 12 steps, towards 0.12 eV/Å. Atoms tagged 0 stayed where the potentials put them, and those tagged 2 moved as one body. The undoped stacks' and crystalline oxides' values were calculated beforehand in our DFT code, with the same PAW files. A threshold shift is the vacuum step of a blank, which is the same stack with a layer of HfO₂, less this stack's. The learned potential is poor for open 4f shells, so it melted Y in place of Dy, and only the DFT relaxation tells the two apart. There Dy is trivalent, with its 4f electrons held in the core, so their levels are left out of the gap.", "check_against_measurements": "This method missed its check: for six elements, differences between mean shifts were 0.32 V off, where 0.25 was allowed and predicting no change gives 0.44. That supports a large change's direction, and not its size. The other quantities are unchecked. Measured with Dy alone, in other stacks: about −0.25 V from a 1 nm cap, of which an unknown share reached the interface (Van Elshocht et al., Journal of Vacuum Science and Technology B 27, 209, 2009). No measured shift was compared for Ge.", "limits": "There is no silicon channel, gate metal or fixed charge, and the layer was put at the interface by hand. The potentials have no explicit long-range electrostatics. PET-MAD's energies favour large dipoles more than r²SCAN's do, so it probably exaggerates differences between layers. The slab's free faces can set its gap. The melt's height is fixed by an assumed volume for each oxide, which the added thickness mostly repeats.", "note": "This is one small glass. Its step scatters from glass to glass by 0.6 to 1.2 V, depending on the layer, so only the mean of many is a prediction. A state's shares are as our DFT code divides it among the atoms, and another division would give other shares.", "caution": "Some of these results are doubtful; see the notes after them.", "zero_of_the_shifts": "The blank only adds HfO₂ to HfO₂, which should shift nothing, yet its vacuum step lies 0.26 ± 0.05 V from that of the stack with no layer, for an unknown cause. So the zero of these shifts is unsure by about that much, and those from the blank were mostly more negative than the measured ones. This layer's mean shift is negative from the blank and positive from the stack with no layer, so the calculation doesn't show which way it moves a threshold.", "threshold_shift_of_all_cells_V": {"mean": -0.188, "standard_error": 0.068, "cells": 127, "mean_from_the_stack_with_no_layer": 0.074}, "r2SCAN": {"vacuum_step_hafnia_less_silica_eV": -0.967, "slab_gap_eV": 4.283, "highest_filled_state_shares": {"O": 0.95, "Si": 0.0, "Hf": 0.04, "Dy": 0.01, "Ge": 0.0}, "lowest_empty_state_shares": {"O": 0.39, "Si": 0.0, "Hf": 0.61, "Dy": 0.0, "Ge": 0.0}, "threshold_shift_V": -0.553, "largest_force_left_eV_per_angstrom": 0.102, "dopants": {"Dy": {"effective_coordination_number": 4.75, "oxygen_bond_angstrom": 2.223, "share_of_its_oxygens_on_Si": 0.29, "share_of_its_oxygens_on_Hf": 0.53}, "Ge": {"effective_coordination_number": 4.09, "oxygen_bond_angstrom": 1.766, "share_of_its_oxygens_on_Si": 0.24, "share_of_its_oxygens_on_Hf": 0.65}}, "Si_O_Si_bridges": 45, "oxygens_on_one_Si": 7, "O_O_bonds": 0}, "structure_from_the_learned_potentials": {"cell_angstrom": [10.5, 10.5, 29.0], "elements": "O Si O Si O O O Si O O Si Si O O Si Si O Si O Si O O O O O O Si O O Si Si O Si O O O O O O O O O Si O Si Si Si Si O O O O O O O O Si Si O O O O Si Si O O Si O O O O Si O O Hf O Hf O O O O O O O Hf Hf O Hf O O O O O O O O O O O Hf O Hf O O O Hf Hf O Hf O Hf O O O O Hf O O O O O Hf Hf Hf O Hf O Hf O O O O O Hf Hf O Hf Hf Hf O Hf O Hf O Dy O O Dy O O O O O Dy O Dy O O Ge Ge O O O Ge Ge O", "tags": "1001101011100111000101100011100111001000000110010111100010001011001111101211211111111112221221112222222121112221222121212221111122212112222111221111111111111111111111", "positions_angstrom": [[6.085, 1.347, 12.077], [8.084, 5.656, 6.455], [2.458, 1.23, 7.651], [1.435, 0.962, 11.936], [4.137, 6.132, 9.779], [4.621, 7.228, 5.36], [2.418, 3.189, 9.69], [8.967, 0.831, 7.039], [3.952, 7.414, 12.094], [5.892, 8.135, 10.429], [2.754, 3.46, 11.233], [7.81, 8.662, 6.656], [7.625, 8.585, 8.289], [8.575, 7.145, 10.477], [3.184, 6.439, 11.042], [6.618, 9.226, 9.447], [8.011, 5.58, 8.083], [2.859, 3.557, 5.622], [8.404, 7.239, 6.128], [7.141, 5.681, 13.658], [5.014, 1.647, 7.097], [7.862, 6.304, 15.011], [8.958, 2.621, 11.735], [6.356, 9.006, 6.024], [0.539, 3.223, 7.819], [4.599, 8.04, 7.823], [5.767, 2.567, 11.05], [9.082, 4.65, 10.216], [6.357, 6.857, 12.829], [5.016, 5.669, 5.774], [3.93, 6.607, 8.249], [7.272, 10.285, 10.516], [1.231, 7.399, 9.05], [2.712, 5.02, 11.696], [9.648, 1.973, 6.09], [4.716, 5.544, 7.352], [1.095, 0.729, 10.351], [10.43, 6.488, 8.807], [6.643, 5.344, 5.69], [5.637, 10.237, 8.613], [2.336, 6.854, 8.007], [2.965, 3.714, 7.233], [6.07, 1.26, 8.244], [6.705, 3.855, 11.215], [5.518, 7.97, 12.028], [10.417, 3.417, 6.3], [4.815, 8.59, 6.294], [9.217, 8.254, 11.521], [9.85, 0.458, 8.333], [9.715, 9.48, 10.594], [8.029, 8.904, 12.449], [1.674, 2.632, 12.134], [1.833, 7.173, 10.556], [3.967, 4.629, 5.027], [7.546, 1.38, 7.597], [0.984, 8.976, 8.899], [7.05, 10.345, 12.16], [3.644, 0.997, 6.509], [3.87, 9.921, 6.079], [9.304, 4.615, 6.07], [4.242, 2.888, 11.532], [1.226, 3.705, 5.318], [8.975, 6.015, 9.357], [8.294, 4.073, 11.491], [8.76, 9.914, 6.251], [3.258, 1.998, 5.262], [0.142, 10.202, 9.517], [5.653, 9.497, 12.656], [5.834, 2.221, 9.495], [8.339, 5.09, 12.74], [2.735, 0.248, 12.482], [2.073, 2.758, 8.185], [6.606, 2.282, 18.481], [3.228, 9.077, 22.151], [8.139, 3.768, 18.78], [10.436, 7.299, 18.156], [1.476, 7.963, 22.437], [1.483, 7.706, 20.329], [3.475, 4.502, 18.903], [10.456, 7.778, 15.486], [9.184, 0.431, 15.848], [8.371, 5.242, 20.194], [4.738, 2.509, 20.182], [2.868, 1.839, 18.074], [3.194, 0.945, 19.885], [3.175, 6.366, 19.814], [4.916, 10.449, 19.702], [10.227, 0.05, 23.54], [8.475, 4.147, 23.966], [4.974, 4.147, 23.973], [1.403, 10.316, 19.664], [8.478, 1.342, 23.915], [1.478, 9.401, 23.964], [5.02, 7.264, 20.236], [10.445, 2.051, 18.274], [10.071, 4.675, 18.572], [10.226, 9.077, 22.15], [8.475, 9.399, 23.966], [4.976, 6.59, 23.916], [3.228, 5.297, 23.542], [10.223, 1.3, 21.955], [3.228, 0.046, 23.542], [1.473, 6.591, 23.909], [6.078, 4.551, 14.063], [1.472, 1.343, 23.912], [10.137, 0.946, 19.897], [10.151, 6.288, 19.887], [1.4, 1.82, 15.63], [6.726, 0.048, 23.542], [3.229, 3.827, 22.151], [8.475, 2.712, 22.44], [8.556, 2.452, 20.306], [6.722, 3.828, 22.152], [3.228, 1.3, 21.96], [4.977, 9.398, 23.969], [1.427, 8.589, 18.381], [6.721, 6.551, 21.96], [8.437, 10.485, 19.56], [6.724, 9.079, 22.15], [1.518, 2.392, 20.33], [10.226, 6.55, 21.956], [8.475, 7.963, 22.44], [6.725, 5.296, 23.544], [1.577, 3.816, 14.739], [6.251, 4.721, 19.076], [9.881, 2.109, 16.307], [7.983, 0.592, 13.376], [4.559, 4.681, 15.342], [1.479, 4.149, 23.966], [3.228, 6.55, 21.958], [4.98, 1.341, 23.918], [2.95, 7.425, 18.191], [8.478, 6.588, 23.91], [1.455, 3.69, 18.693], [6.924, 6.624, 19.779], [10.227, 3.825, 22.15], [4.976, 7.96, 22.441], [1.478, 2.712, 22.438], [10.227, 5.297, 23.539], [2.794, 5.529, 14.814], [6.686, 0.891, 19.872], [1.434, 5.205, 20.053], [4.975, 2.71, 22.442], [6.725, 1.302, 21.958], [4.27, 1.192, 13.622], [4.851, 3.522, 16.89], [0.261, 5.295, 14.405], [1.271, 7.081, 14.024], [4.009, 0.565, 15.604], [3.502, 3.12, 14.343], [0.129, 0.574, 12.827], [8.506, 7.736, 20.352], [9.933, 2.828, 14.345], [8.888, 9.134, 14.737], [8.598, 3.632, 16.785], [9.815, 5.776, 16.42], [1.822, 9.91, 16.963], [10.305, 7.784, 12.578], [2.612, 0.891, 16.529], [6.77, 7.156, 16.282], [1.145, 4.143, 16.667], [7.089, 8.76, 15.811], [5.227, 6.435, 16.103], [5.024, 3.512, 18.63], [9.34, 1.713, 13.166], [7.588, 6.686, 17.774]]}, "structure_after_r2SCAN": {"cell_angstrom": [10.5, 10.5, 29.0], "elements": "O Si O Si O O O Si O O Si Si O O Si Si O Si O Si O O O O O O Si O O Si Si O Si O O O O O O O O O Si O Si Si Si Si O O O O O O O O Si Si O O O O Si Si O O Si O O O O Si O O Hf O Hf O O O O O O O Hf Hf O Hf O O O O O O O O O O O Hf O Hf O O O Hf Hf O Hf O Hf O O O O Hf O O O O O Hf Hf Hf O Hf O Hf O O O O O Hf Hf O Hf Hf Hf O Hf O Hf O Dy O O Dy O O O O O Dy O Dy O O Ge Ge O O O Ge Ge O", "tags": "1001101011100111000101100011100111001000000110010111100010001011001111101211211111111112221221112222222121112221222121212221111122212112222111221111111111111111111111", "positions_angstrom": [[6.049, 1.287, 12.052], [8.084, 5.656, 6.455], [2.458, 1.23, 7.651], [1.416, 0.936, 11.901], [4.118, 6.101, 9.77], [4.621, 7.228, 5.36], [2.413, 3.18, 9.691], [8.967, 0.831, 7.039], [3.954, 7.359, 12.078], [5.887, 8.105, 10.402], [2.732, 3.432, 11.242], [7.81, 8.662, 6.656], [7.625, 8.585, 8.289], [8.559, 7.105, 10.472], [3.164, 6.406, 11.032], [6.609, 9.215, 9.438], [8.011, 5.58, 8.083], [2.859, 3.557, 5.622], [8.404, 7.239, 6.128], [7.06, 5.546, 13.598], [5.014, 1.647, 7.097], [7.759, 6.127, 14.978], [8.937, 2.538, 11.662], [6.356, 9.006, 6.024], [0.539, 3.223, 7.819], [4.599, 8.04, 7.823], [5.733, 2.526, 11.05], [9.084, 4.611, 10.195], [6.351, 6.773, 12.776], [5.016, 5.669, 5.774], [3.93, 6.607, 8.249], [7.275, 10.26, 10.506], [1.23, 7.399, 9.049], [2.68, 4.995, 11.691], [9.648, 1.973, 6.09], [4.716, 5.544, 7.352], [1.074, 0.73, 10.318], [10.43, 6.488, 8.807], [6.643, 5.344, 5.69], [5.637, 10.237, 8.613], [2.336, 6.854, 8.007], [2.965, 3.714, 7.233], [6.07, 1.26, 8.244], [6.69, 3.805, 11.179], [5.515, 7.906, 11.998], [10.417, 3.417, 6.3], [4.815, 8.59, 6.294], [9.196, 8.21, 11.515], [9.85, 0.458, 8.333], [9.713, 9.435, 10.594], [7.991, 8.846, 12.423], [1.624, 2.608, 12.117], [1.824, 7.161, 10.554], [3.967, 4.629, 5.027], [7.546, 1.38, 7.597], [0.984, 8.976, 8.899], [7.017, 10.289, 12.143], [3.644, 0.997, 6.509], [3.87, 9.921, 6.079], [9.304, 4.615, 6.07], [4.217, 2.865, 11.534], [1.226, 3.705, 5.318], [8.981, 5.99, 9.356], [8.28, 4.001, 11.446], [8.76, 9.914, 6.251], [3.258, 1.998, 5.262], [0.123, 10.184, 9.516], [5.63, 9.429, 12.642], [5.789, 2.203, 9.49], [8.303, 4.979, 12.724], [2.726, 0.226, 12.418], [2.073, 2.758, 8.185], [6.414, 2.023, 18.392], [3.034, 8.783, 22.071], [7.948, 3.501, 18.711], [10.242, 7.013, 18.079], [1.282, 7.669, 22.357], [1.295, 7.444, 20.232], [3.292, 4.234, 18.843], [10.334, 7.566, 15.494], [9.098, 0.212, 15.839], [8.175, 4.967, 20.122], [4.558, 2.235, 20.104], [2.726, 1.578, 18.003], [3.021, 0.655, 19.809], [2.979, 6.11, 19.73], [4.746, 10.174, 19.636], [10.033, -0.244, 23.459], [8.282, 3.853, 23.886], [4.78, 3.853, 23.893], [1.222, 10.046, 19.568], [8.284, 1.047, 23.834], [1.285, 9.107, 23.883], [4.82, 6.993, 20.159], [10.283, 1.798, 18.213], [9.886, 4.397, 18.529], [10.032, 8.783, 22.07], [8.281, 9.105, 23.885], [4.782, 6.296, 23.836], [3.034, 5.003, 23.462], [10.03, 1.006, 21.875], [3.034, -0.248, 23.462], [1.279, 6.297, 23.828], [5.958, 4.435, 13.95], [1.278, 1.049, 23.832], [9.961, 0.67, 19.818], [9.955, 6.016, 19.815], [1.285, 1.603, 15.564], [6.533, -0.246, 23.462], [3.035, 3.533, 22.071], [8.281, 2.418, 22.36], [8.357, 2.167, 20.223], [6.528, 3.534, 22.072], [3.034, 1.006, 21.88], [4.783, 9.104, 23.889], [1.225, 8.317, 18.276], [6.527, 6.257, 21.88], [8.265, 10.22, 19.462], [6.53, 8.785, 22.07], [1.33, 2.114, 20.256], [10.032, 6.255, 21.875], [8.281, 7.668, 22.359], [6.531, 5.002, 23.464], [1.472, 3.62, 14.703], [6.058, 4.458, 19.013], [9.757, 1.908, 16.256], [7.938, 0.525, 13.356], [4.45, 4.53, 15.273], [1.285, 3.855, 23.885], [3.034, 6.256, 21.878], [4.786, 1.047, 23.838], [2.736, 7.144, 18.083], [8.284, 6.294, 23.829], [1.274, 3.432, 18.648], [6.725, 6.346, 19.712], [10.034, 3.531, 22.07], [4.782, 7.666, 22.36], [1.284, 2.417, 22.358], [10.033, 5.003, 23.458], [2.668, 5.341, 14.828], [6.513, 0.622, 19.775], [1.252, 4.941, 19.994], [4.782, 2.416, 22.362], [6.531, 1.008, 21.878], [4.247, 1.068, 13.62], [4.696, 3.343, 16.806], [0.159, 5.108, 14.356], [1.162, 6.897, 14.047], [3.869, 0.306, 15.532], [3.404, 2.957, 14.293], [0.113, 0.522, 12.775], [8.314, 7.453, 20.273], [9.833, 2.685, 14.319], [8.814, 8.94, 14.716], [8.429, 3.394, 16.722], [9.654, 5.522, 16.38], [1.668, 9.659, 16.881], [10.251, 7.724, 12.6], [2.471, 0.636, 16.456], [6.656, 6.983, 16.233], [0.946, 3.901, 16.616], [7.015, 8.587, 15.791], [5.11, 6.289, 15.994], [4.836, 3.248, 18.552], [9.288, 1.616, 13.09], [7.425, 6.426, 17.714]]}, "notes_on_the_results": {"known_limit": "Where our DFT code holds a lanthanide's 4f shell in the core, it uses pslibrary's PAW files with an added f projector. That projector was set by agreement with VASP, so a repeat in VASP isn't wholly independent. "}, "run_times": ["melt and quench of 2 cells with the learned potential PET-MAD, 64 runs (166 atoms): 1,964 to 5,375 s each on 4 vCPUs (AMD EPYC, Intel Xeon).", "r²SCAN relaxation in our DFT code, 128 runs (166 atoms): 105 to 1,311 s each on 16 vCPUs (AMD EPYC, Intel Xeon).", "HSE06 single point in our DFT code, 4 runs (166 atoms): 472 to 553 s each on 16 vCPUs (AMD EPYC)."]}